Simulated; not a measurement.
{"formula": "La2OsO5", "space_group": "I4/m", "property": "effective masses", "method": {"name": "r²SCAN without spin–orbit coupling or phonons, as the bare bands' conductivity masses, averaged over each edge's carriers at 300 K", "program": "The DFT code and BoltzTraP2 26.3.1", "known_error": "We have no test on magnets or on bands as narrow as its holes', whose masses depend strongly on the functional, and whose real carriers often hop as small polarons."}, "notes": ["A carrier's mass is the harmonic mean over directions.", "The distance to the next band is the least at one k-point, among the states within 0.1 eV of the edge.", "Spin–orbit coupling on its heavy atoms can change the masses markedly.", "The moments are held in their order, which a real crystal may have lost at 300 K. Another order, even of nearly the same energy, can halve or double a heavy mass.", "Coordinates of k are in the reciprocal axes of the conventional cell.", "The remaining notes are on the crystal's structure and ground state.", "The magnetic orders were compared without spin–orbit coupling, which is strong on Os, and can change which is lowest.", "r²SCAN can choose the wrong magnetic order, or give one to a crystal that really has none."], "caution": "Some of these results are doubtful; see the notes after them.", "values": {"electron_mass_mₑ": 1.0, "electron_masses_by_direction_mₑ": {"in the ab plane": 21, "along c": 0.36}, "electron_density_of_states_mass_mₑ": 4.6, "effective_density_of_conduction_states_at_300_K_per_cm3": 2.5e+20, "conduction_bottom_at": "near k = (0, 0, 0.5)", "distance_to_the_next_conduction_band_of_its_spin_eV": 0.31, "hole_mass_mₑ": 8.1, "hole_masses_by_direction_mₑ": {"in the ab plane": 9.0, "along c": 6.8}, "hole_density_of_states_mass_mₑ": 10, "effective_density_of_valence_states_at_300_K_per_cm3": 8.1e+20, "valence_top_at": "zone-boundary point k = (0.5, 0.5, 0)", "distance_to_the_next_valence_band_of_its_spin_eV": 0.77}, "structure": {"cell": {"a": 8.96, "c": 6.028}, "sites": [["La", "8h", 0.1055, 0.3182, 0], ["Os", "4e", 0, 0, 0.318], ["O", "4d", 0, 0.5, 0.25], ["O", "16i", 0.0942, 0.8137, 0.2413]], "relaxed_in": "r²SCAN", "starting_structure": "a calculated one from the Open Quantum Materials Database"}, "ground_state": {"method": "r²SCAN", "program": "dft", "energy_above_hull_meV_per_atom": 0, "magnetic_order": "antiferromagnetic"}, "notes_on_the_results": {"notes": ["The gap of these bands, 0.88 eV, is well under HSE06's, 1.94, so their edges may be other states than the real ones, or have other shapes.", "The remaining notes are on the crystal's structure and ground state.", "Without a U, the gap in r²SCAN of a compound with moments on an open d shell can be several times too narrow."]}, "run_times": {"this_property": ["r²SCAN single point with band energies, 5 runs (16 atoms, 192 k-points, spin-polarised): from 33 s (bands at 42 k-points) to 2.5 min (bands at 320 k-points) on 16 vCPUs (Intel Xeon), summing to 5.9 min.", "BoltzTraP2, band interpolation and Boltzmann transport (16 atoms, 6 bands, 543 irreducible k-points): 5 s on 4 vCPUs (Intel Xeon).", "Together these used 95 vCPU-minutes."]}}